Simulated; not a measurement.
{"formula": "Y2Au3Sn", "space_group": "Pmm2", "property": "relaxed structure and formation energy", "method": {"name": "r²SCAN", "program": "our DFT code", "known_error": "On alloys and other crystals with few anions or none in our tests, it missed measured formation enthalpies by 0.05 eV per atom and volumes by 1.5% on average. Its competing phases and elements may have used any of our builds. Put on one zero, their energies agreed within 0.13 meV per atom in nine of ten, but about one magnetic run in fifty ended in another state."}, "notes": ["A learned potential took the relaxation's first steps, and DFT finished it. No distortion of lower symmetry was looked for, except any that an order of spins or orbitals brings, so the crystal may be unstable against one.", "The values with spin–orbit coupling rest on a further run, with no atom moved. All the others leave it out. In our tests on six compounds, our DFT code and VASP differed by 0.01 eV per atom on average in the coupling's effect on the formation energy.", "The hull is built from a list of measured and predicted phases of these elements, in the same method. Most of those were relaxed by a learned potential and then loosely by DFT, which in a few left the potential's cell as it was.", "In our tests the cohesive energies of 22 transition metals missed by 0.4 eV per atom on average, and a compound carries its elements' errors in proportion.", "The states at the Fermi level are averaged over about 0.1 eV.", "A label such as Y1 counts that element's sites, in the structure's order.", "The formation energy is relative to hcp Y (ferromagnetic in r²SCAN, unlike the real metal; the moments lower that metal by about 40 meV per Y atom), fcc Au and grey Sn.", "Our list of phases has no other structure of this formula, so none was compared.", "r²SCAN puts grey tin, the reference for Sn, about 0.1 eV per atom too far below white tin, the metal (against the real difference in Mehl et al., arXiv:2010.07168). So a metal's formation energy can be about 0.1 eV too high for each Sn atom, as our fit to measured intermetallics also finds, with a wide scatter. That changes its energy above the hull only where elemental Sn is a competing phase."], "structure": {"cell": {"a": 3.519, "b": 4.631, "c": 8.266}, "sites": [["Y", "1a", 0, 0, 0], ["Y", "1b", 0, 0.5, 0.4538], ["Au", "1c", 0.5, 0, 0.3114], ["Au", "1c", 0.5, 0, 0.6398], ["Au", "1d", 0.5, 0.5, 0.1353], ["Sn", "1d", 0.5, 0.5, 0.8043]], "relaxed_in": "r²SCAN", "before_relaxation": {"source": "a guess, made by putting other elements into a known structure and scaling its cell", "space_group": "Pmm2", "cell": {"a": 3.587, "b": 4.575, "c": 8.194}, "sites": [["Y", "1a", 0, 0, 0], ["Y", "1b", 0, 0.5, 0.4643], ["Au", "1c", 0.5, 0, 0.317], ["Au", "1c", 0.5, 0, 0.6456], ["Au", "1d", 0.5, 0.5, 0.1418], ["Sn", "1d", 0.5, 0.5, 0.8093]]}}, "values": {"formation_energy_eV_per_atom": -0.853, "energy_above_hull_meV_per_atom": 88, "cohesive_energy_eV_per_atom": 4.48, "band_gap_eV": 0.0, "states_at_fermi_level_per_eV_per_atom": 0.43, "unenhanced_sommerfeld_coefficient_mJ_per_K2_per_mol_of_atoms": 1.02, "density_g_per_cm3": 10.94, "volume_Å3_per_atom": 22.45, "magnetic_order": "none", "formation_energy_with_spin_orbit_eV_per_atom": -0.877, "band_gap_with_spin_orbit_eV": 0.0, "states_at_fermi_level_with_spin_orbit_per_eV_per_atom": 0.43, "dimensions_of_bonding": 3, "is_polar": true, "nearest_neighbours_Å": {"Au–Sn": 2.69, "Au–Au": 2.71, "Y–Au": 3.12}, "neighbours": {"Y1": "8 Au (6 at 3.12 and 2 at 3.46 Å), 4 Sn at 3.33 Å and 2 Y at 3.52 Å", "Y2": "10 Au (4 at 3.14, 2 at 3.17 and 4 at 3.29 Å), 2 Sn at 3.39 Å and 2 Y at 3.52 Å", "Au1": "5 Au (1 at 2.71, 2 at 2.73 and 2 at 3.52 Å) and 6 Y (2 at 3.12 and 4 at 3.14 Å)", "Au2": "2 Sn at 2.69 Å, 1 Au at 2.71 Å and 6 Y (4 at 3.29 and 2 at 3.46 Å)", "Au3": "4 Au (2 at 2.73 and 2 at 3.52 Å), 1 Sn at 2.74 Å and 6 Y (4 at 3.12 and 2 at 3.17 Å)", "Sn": "3 Au (2 at 2.69 and 1 at 2.74 Å) and 6 Y (4 at 3.33 and 2 at 3.39 Å)"}, "shortest_distances_of_other_pairs_Å": {"Sn–Sn": 3.52}, "lowest_mixture_of_other_formulas": [{"formula": "YAu2", "space_group": "I4/mmm", "share_of_atoms": 0.5, "formation_energy_eV_per_atom": -0.919, "structure_is_from": "the Materials Project"}, {"formula": "YAuSn", "space_group": "F-43m", "share_of_atoms": 0.5, "formation_energy_eV_per_atom": -0.963, "structure_is_by_analogy": true}], "energy_above_that_mixture_meV_per_atom": 88}, "notes_on_the_results": {"notes": ["The YAuSn in the mixture lies 51 meV per atom below a measured form, which is in space group P6_3mc (COD 1510305).", "No lower state came from starting with parallel or opposed spins."]}, "run_times": {"relaxation_and_ground_state": ["The learned potential PET-MAD, first guess at the structure, which DFT may not use (6 atoms): 12 s on 4 vCPUs (AMD EPYC).", "Our DFT code, r²SCAN single point, 13 runs: from 8 s (6 atoms, 240 k-points, light settings) to 52 s (12 atoms, 140 k-points, spin-polarised, light settings) on 4 vCPUs (AMD EPYC), summing to 4.5 min.", "Our DFT code, r²SCAN single point (12 atoms, 144 k-points, spin-polarised, light settings): 18 s on 16 vCPUs (Intel Xeon).", "Our DFT code, r²SCAN relaxation (6 atoms, 288 k-points, 5 steps): 27 s on 4 vCPUs (AMD EPYC).", "Our DFT code, r²SCAN relaxation (6 atoms, 630 k-points, 5 steps): 17 s on 16 vCPUs (AMD EPYC).", "Our DFT code, r²SCAN single point with band energies (6 atoms, 336 k-points, bands at 285 k-points): 11 s on 16 vCPUs (AMD EPYC).", "Our DFT code, r²SCAN single point with density of states (6 atoms, 128 k-points, 1,024-point k-mesh for the density of states): 24 s on 4 vCPUs (AMD EPYC).", "Our DFT code, r²SCAN+SOC single point with density of states (6 atoms, 128 k-points, 1,024-point k-mesh for the density of states): 26 s on 16 vCPUs (AMD EPYC).", "Together these used 41 vCPU-minutes."]}}